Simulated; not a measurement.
{"formula": "FePd4Cu4", "space_group": "I4/mmm", "property": "magnetic moments under pressure", "method": {"name": "r²SCAN, from cells of slightly less and more volume with the shape and atoms relaxed, at 0 K", "program": "dft", "known_error": "In our tests of r²SCAN on three strongly magnetic metals, the net moment's fall with pressure was within 12% of the measured one in two of them, but three times too small in YFe₂, and in 29 crystals whose d ln m/d ln V was 1 or more, another meta-GGA found no magnetic order in half, and typically differed by a factor of two in the rest."}, "notes": ["The remaining notes are on the crystal's structure and ground state.", "r²SCAN puts the magnetic metals Cr, Fe and Co too low in energy beside many of their compounds, so one that has been made can seem unstable, most of all where that element is among its competing phases.", "r²SCAN can give a metal moments that are too large, or that the real one lacks, and can choose the wrong order."], "structure": {"cell": {"a": 7.835, "c": 3.869}, "sites": [["Fe", "2a", 0, 0, 0], ["Pd", "8i", 0.3196, 0, 0], ["Cu", "8h", 0.3368, 0.3368, 0]], "relaxed_in": "r²SCAN", "starting_structure": "a calculated one from the Alexandria database"}, "values": {"log_moment_slope_with_log_volume": 0.17, "hydrostatic_bulk_modulus_GPa": 172}, "ground_state": {"method": "r²SCAN", "program": "dft", "energy_above_hull_meV_per_atom": 41, "magnetic_order": "ferromagnetic"}, "notes_on_the_results": {"notes": ["With 2% less and more volume (steps of 0.02 in ln V), and the shape and atoms relaxed, in the same magnetic order, the pressure changes by +3.63 and −3.27 GPa, which is a bulk modulus of 172 GPa. Each 1% of volume changes a by 0.32% and c by 0.36%.", "The integral of the spin density's size, which is 0.53 μB per atom, changes by −0.35% when squeezed and by +0.31% when stretched, so d ln m/d ln V is 0.17. The net moment changes by −0.010 and +0.008 μB per formula unit."]}, "run_times": {"this_property": ["r²SCAN relaxation in a fixed cell, 7 runs (9 atoms, 1,029 k-points, spin-polarised): from 10 s (2 steps) to 33 s (3 steps) on 16 vCPUs, summing to 2.6 min."]}}